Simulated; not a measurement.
{"material": "amorphous SiO₂/largely crystalline HfO₂ with an oxide layer of 50% Sn and 50% Ti, at 10.9×10¹⁴ cations/cm²", "family": "thinner and thicker dipole layers between amorphous silica and largely crystalline hafnia", "design": {"dopant": "Ti", "codopant": "Sn", "share": 50, "cations": 12}, "added_cations_1e14_per_cm2": {"Sn": 5.44, "Ti": 5.44}, "method": "Learned potentials made this structure. NEP89 quenched the two films, and PET-MAD relaxed them, and then, with every mass set to 25 u, melted the middle of the stack at 5000 K, held it at 3200 K for 4.5 ps, cooled it to 1400 K in 9 ps and then to 100 K, and relaxed it. r²SCAN at 500 eV (PAW, Γ point, dipole correction) then relaxed it for up to 12 steps, towards 0.12 eV/Å. Atoms tagged 0 stayed where the potentials put them, and those tagged 2 moved as one body. The undoped stacks' and crystalline oxides' values were calculated beforehand in the DFT code, with the same PAW files. A threshold shift is the vacuum step of a blank, which is the same stack with a layer of HfO₂, less this stack's. The blank's layer has as many cations as this one. What HSE06 adds to the blank is taken from a blank with eight. No cell was tested for whether bonds still join the silica to the hafnia.", "check_against_measurements": "At this dose the method failed its check. With La, Al and Y, mean shifts from the blank were 0.37 V off, where predicting no shift gives 0.29, though the three came out in the measured order. From the stack with no layer, which wasn't the check's zero, they were 0.20 V off. The measured values were interpolated or scaled from other doses, and the other elements and quantities are unchecked at this one. No measured shift was compared for Sn. Measured with Ti alone, in other stacks: about +0.25 V for 1 nm of its oxide (Maeng et al., Applied Physics Letters 96, 082905, 2010).", "limits": "There is no silicon channel, gate metal or fixed charge, and the layer was put at the interface by hand. The potentials have no explicit long-range electrostatics. PET-MAD's energies favour large dipoles more than r²SCAN's do, so it probably exaggerates differences between layers. The slab's free faces can set its gap. The melt's height is fixed by an assumed volume for each oxide, which the added thickness mostly repeats.", "note": "This is one small glass. Its step scatters from glass to glass by 0.6 to 1.2 V, depending on the layer, so only the mean of many is a prediction. A state's shares are as the DFT code divides it among the atoms, and another division would give other shares.", "zero_of_the_shifts": "The blank only adds HfO₂ to HfO₂, which should shift nothing, yet its vacuum step lies 0.41 ± 0.05 V from that of the stack with no layer, for an unknown cause. So the zero of these shifts is unsure by about that much, and those from the blank were mostly more negative than the measured ones. This layer's mean shift is negative from the blank and positive from the stack with no layer, so the calculation doesn't show which way it moves a threshold.", "threshold_shift_of_all_cells_V": {"mean": -0.137, "standard_error": 0.065, "cells": 120, "mean_from_the_stack_with_no_layer": 0.294}, "r2SCAN": {"vacuum_step_hafnia_less_silica_eV": -1.582, "slab_gap_eV": 3.057, "highest_filled_state_shares": {"Si": 0.0, "O": 0.94, "Hf": 0.02, "Sn": 0.01, "Ti": 0.03}, "lowest_empty_state_shares": {"Si": 0.01, "O": 0.37, "Hf": 0.02, "Sn": 0.2, "Ti": 0.4}, "threshold_shift_V": -0.023, "largest_force_left_eV_per_angstrom": 0.172, "dopants": {"Sn": {"effective_coordination_number": 5.23, "oxygen_bond_angstrom": 2.051, "share_of_its_oxygens_on_Si": 0.16, "share_of_its_oxygens_on_Hf": 0.36}, "Ti": {"effective_coordination_number": 4.38, "oxygen_bond_angstrom": 1.899, "share_of_its_oxygens_on_Si": 0.0, "share_of_its_oxygens_on_Hf": 0.52}}, "Si_O_Si_bridges": 46, "oxygens_on_one_Si": 4, "O_O_bonds": 0}, "structure_from_the_learned_potentials": {"cell_angstrom": [10.5, 10.5, 30.0], "elements": "Si Si Si O Si O Si O O O O Si Si Si Si O O Si O Si Si O O Si O Si O O Si O O Si O Si O Si Si O Si Si Si O O O O O O O O Si O O O O Si O O O O O O O O O O O O O O O O O O Hf Hf O O O O O O O O O Hf O O O O O O O O Hf O O O Hf O Hf O O Hf O Hf Hf Hf O O O Hf O O Hf Hf O O Hf O O Hf Hf O O O Hf Hf O O Hf Hf O Hf O O O O Hf Hf O O Hf O O O Sn Ti O O O O O Ti Sn Sn O Ti O O Ti O O O O Ti Sn O O O O O O O O Sn Sn O O Ti O", "tags": "101111000111011101011101101001101000010001110000010101001001000001010111211112112111222122212111221211221122222222112222112121111211212112121221111111111111111111111111111111111111", "positions_angstrom": [[2.802, 6.375, 11.288], [4.583, 10.281, 5.985], [5.52, 6.113, 10.764], [8.784, 9.976, 12.035], [5.467, 1.383, 12.179], [8.259, 3.858, 9.944], [7.96, 3.932, 8.37], [3.571, 0.845, 5.227], [2.392, 4.998, 7.489], [2.167, 2.225, 11.979], [5.88, 7.053, 9.495], [8.358, 6.148, 11.709], [2.43, 1.911, 5.744], [2.756, 0.809, 11.397], [4.448, 3.372, 10.059], [3.03, 0.811, 9.786], [4.439, 0.126, 7.588], [1.802, 3.58, 11.164], [9.932, 1.533, 7.243], [9.27, 3.5, 11.157], [8.256, 0.744, 11.206], [4.337, 6.494, 11.79], [4.771, 2.489, 8.765], [0.932, 8.797, 11.749], [5.161, 4.768, 9.976], [3.667, 1.329, 8.389], [2.993, 6.475, 9.672], [2.744, 3.464, 5.315], [8.448, 7.494, 6.541], [8.57, 6.989, 13.095], [2.035, 7.639, 11.864], [3.612, 7.319, 6.272], [2.058, 5.035, 11.856], [7.721, 10.218, 5.803], [0.664, 5.128, 5.623], [2.115, 6.365, 8.32], [6.062, 6.389, 8.01], [8.833, 2.128, 11.863], [2.249, 4.91, 5.864], [8.604, 1.15, 8.097], [9.87, 1.815, 5.639], [2.845, 3.59, 9.937], [8.842, 6.741, 10.286], [9.119, 4.782, 12.131], [9.361, 3.34, 5.302], [0.924, 1.578, 5.174], [7.606, 2.42, 7.912], [9.434, 7.773, 7.819], [8.337, 8.736, 5.501], [9.979, 7.412, 9.324], [4.711, 6.505, 7.15], [4.932, 2.738, 11.451], [7.852, 10.403, 7.416], [6.632, 0.762, 11.223], [9.651, 4.77, 6.045], [9.295, 4.494, 7.618], [0.625, 6.341, 8.955], [6.132, 10.405, 5.458], [3.072, 6.178, 5.215], [6.2, 5.159, 17.534], [4.128, 8.732, 5.685], [7.008, 7.414, 7.235], [8.808, 6.131, 5.711], [6.715, 4.896, 8.0], [2.352, 7.602, 7.281], [0.299, 8.718, 13.286], [8.712, 0.802, 5.06], [0.104, 8.542, 10.345], [2.51, 1.845, 7.371], [8.822, 0.77, 9.659], [6.79, 5.896, 11.692], [0.291, 3.454, 10.629], [8.651, 1.665, 24.867], [3.193, 6.919, 20.761], [8.353, 10.419, 20.81], [9.652, 7.455, 15.328], [4.661, 6.803, 19.299], [8.621, 3.416, 22.912], [7.827, 1.405, 16.132], [4.442, 5.114, 21.236], [0.966, 8.651, 24.94], [4.523, 8.615, 21.224], [7.236, 5.268, 20.851], [9.737, 5.199, 21.29], [4.776, 5.153, 23.397], [8.655, 8.657, 24.876], [8.618, 10.404, 22.92], [1.6, 10.426, 19.257], [5.895, 3.406, 23.1], [3.405, 1.657, 24.879], [8.624, 6.915, 22.911], [4.469, 1.683, 21.26], [0.651, 6.909, 23.111], [3.084, 3.388, 20.725], [9.872, 3.531, 19.418], [7.351, 7.302, 18.996], [3.407, 8.648, 24.867], [7.365, 6.906, 24.493], [1.922, 1.704, 21.022], [10.031, 5.161, 23.398], [4.975, 8.713, 17.627], [9.839, 10.162, 15.312], [7.36, 3.411, 24.493], [3.372, 6.886, 22.919], [8.441, 6.932, 20.816], [2.98, 10.445, 20.855], [10.031, 8.656, 23.41], [3.366, 10.41, 22.922], [3.366, 3.397, 22.913], [3.405, 5.144, 24.873], [10.032, 1.658, 23.405], [0.964, 1.659, 24.935], [0.962, 5.159, 24.931], [7.363, 10.408, 24.501], [5.826, 8.668, 19.624], [9.795, 4.166, 14.709], [0.643, 3.408, 23.114], [2.116, 10.404, 24.51], [6.216, 8.654, 24.924], [0.644, 10.406, 23.127], [8.398, 3.434, 20.83], [5.775, 4.981, 19.45], [6.21, 5.157, 24.922], [10.167, 1.893, 17.37], [8.652, 5.165, 24.864], [8.719, 7.316, 17.43], [5.824, 1.671, 19.685], [1.736, 3.374, 16.03], [7.271, 1.655, 21.177], [2.115, 6.9, 24.504], [0.595, 8.702, 19.486], [1.951, 3.089, 18.908], [4.774, 1.658, 23.403], [9.8, 8.728, 21.137], [6.212, 1.664, 24.926], [3.009, 1.323, 17.085], [7.256, 8.612, 21.149], [4.783, 8.652, 23.4], [0.455, 1.664, 19.418], [5.89, 10.407, 23.116], [6.861, 10.4, 19.416], [2.115, 3.404, 24.502], [5.897, 6.903, 23.102], [2.197, 7.435, 18.896], [2.538, 8.591, 16.164], [8.83, 8.965, 13.748], [5.415, 5.172, 15.973], [10.401, 8.608, 17.518], [4.838, 7.041, 15.722], [5.146, 10.354, 15.709], [1.95, 5.209, 20.616], [4.48, 3.379, 19.253], [6.22, 8.576, 15.866], [10.337, 3.807, 16.578], [0.7, 8.678, 15.619], [3.558, 5.209, 17.078], [3.019, 3.275, 17.158], [6.068, 1.717, 13.614], [5.59, 1.397, 17.636], [4.267, 0.135, 17.383], [6.686, 4.71, 14.73], [1.603, 10.24, 11.661], [4.332, 10.44, 19.353], [9.89, 6.815, 19.312], [8.943, 0.321, 16.928], [8.454, 5.615, 14.842], [9.778, 1.62, 21.175], [4.133, 0.428, 12.175], [0.784, 5.166, 17.789], [7.761, 9.259, 16.996], [7.306, 7.037, 15.917], [6.975, 9.163, 14.322], [8.899, 5.33, 16.904], [4.697, 3.295, 15.923], [3.524, 7.197, 17.334], [5.93, 1.741, 15.558], [7.024, 3.288, 19.33], [9.503, 0.05, 19.059], [0.418, 5.103, 19.501], [1.983, 8.618, 21.075]]}, "structure_after_r2SCAN": {"cell_angstrom": [10.5, 10.5, 30.0], "elements": "Si Si Si O Si O Si O O O O Si Si Si Si O O Si O Si Si O O Si O Si O O Si O O Si O Si O Si Si O Si Si Si O O O O O O O O Si O O O O Si O O O O O O O O O O O O O O O O O O Hf Hf O O O O O O O O O Hf O O O O O O O O Hf O O O Hf O Hf O O Hf O Hf Hf Hf O O O Hf O O Hf Hf O O Hf O O Hf Hf O O O Hf Hf O O Hf Hf O Hf O O O O Hf Hf O O Hf O O O Sn Ti O O O O O Ti Sn Sn O Ti O O Ti O O O O Ti Sn O O O O O O O O Sn Sn O O Ti O", "tags": "101111000111011101011101101001101000010001110000010101001001000001010111211112112111222122212111221211221122222222112222112121111211212112121221111111111111111111111111111111111111", "positions_angstrom": [[2.783, 6.35, 11.309], [4.583, 10.281, 5.985], [5.47, 6.142, 10.717], [8.67, 10.005, 11.876], [5.473, 1.576, 12.109], [8.24, 3.871, 9.946], [7.96, 3.932, 8.37], [3.571, 0.845, 5.227], [2.392, 4.998, 7.489], [2.111, 2.163, 11.915], [5.892, 7.094, 9.484], [8.294, 6.165, 11.649], [2.43, 1.911, 5.744], [2.811, 0.784, 11.385], [4.361, 3.438, 9.976], [3.059, 0.774, 9.778], [4.439, 0.126, 7.588], [1.79, 3.534, 11.116], [9.932, 1.533, 7.243], [9.261, 3.551, 11.16], [8.224, 0.85, 11.147], [4.325, 6.572, 11.775], [4.771, 2.489, 8.765], [0.934, 8.765, 11.721], [4.99, 4.874, 9.86], [3.667, 1.329, 8.389], [2.945, 6.527, 9.696], [2.744, 3.464, 5.315], [8.448, 7.494, 6.541], [8.373, 7.081, 13.003], [1.871, 7.483, 11.952], [3.612, 7.319, 6.272], [2.176, 4.937, 11.846], [7.721, 10.218, 5.803], [0.664, 5.128, 5.623], [2.115, 6.365, 8.32], [6.062, 6.389, 8.01], [8.844, 2.176, 11.877], [2.249, 4.91, 5.864], [8.604, 1.15, 8.097], [9.87, 1.815, 5.639], [2.751, 3.539, 9.826], [8.811, 6.784, 10.255], [9.126, 4.859, 12.097], [9.361, 3.34, 5.302], [0.924, 1.578, 5.174], [7.606, 2.42, 7.912], [9.434, 7.773, 7.819], [8.337, 8.736, 5.501], [9.983, 7.412, 9.308], [4.711, 6.505, 7.15], [4.828, 2.893, 11.406], [7.852, 10.403, 7.416], [6.61, 0.976, 11.114], [9.651, 4.77, 6.045], [9.295, 4.494, 7.618], [0.612, 6.324, 8.94], [6.132, 10.405, 5.458], [3.072, 6.178, 5.215], [5.957, 5.658, 17.387], [4.128, 8.732, 5.685], [7.008, 7.414, 7.235], [8.808, 6.131, 5.711], [6.715, 4.896, 8.0], [2.352, 7.602, 7.281], [0.174, 8.843, 13.193], [8.712, 0.802, 5.06], [0.13, 8.555, 10.306], [2.51, 1.845, 7.371], [8.867, 0.836, 9.648], [6.748, 5.771, 11.593], [0.269, 3.501, 10.621], [8.493, 2.213, 24.635], [3.019, 7.471, 20.533], [8.205, 10.944, 20.584], [9.445, 7.775, 15.195], [4.472, 7.337, 19.064], [8.462, 3.964, 22.681], [7.776, 1.8, 15.951], [4.289, 5.684, 21.022], [0.808, 9.199, 24.708], [4.361, 9.176, 20.964], [7.108, 5.8, 20.716], [9.608, 5.748, 21.048], [4.617, 5.701, 23.165], [8.496, 9.205, 24.644], [8.46, 10.952, 22.689], [1.509, 10.944, 19.025], [5.737, 3.954, 22.868], [3.247, 2.206, 24.647], [8.465, 7.463, 22.679], [4.334, 2.212, 21.026], [0.492, 7.458, 22.879], [2.95, 3.893, 20.491], [9.807, 4.063, 19.184], [7.142, 7.761, 18.796], [3.248, 9.196, 24.635], [7.206, 7.454, 24.261], [1.785, 2.22, 20.824], [9.872, 5.709, 23.166], [4.762, 9.232, 17.379], [9.637, 10.485, 15.022], [7.201, 3.959, 24.261], [3.213, 7.435, 22.687], [8.271, 7.48, 20.606], [2.874, 10.975, 20.606], [9.873, 9.204, 23.178], [3.207, 10.958, 22.69], [3.208, 3.946, 22.681], [3.246, 5.692, 24.641], [9.873, 2.207, 23.173], [0.806, 2.207, 24.703], [0.803, 5.707, 24.699], [7.204, 10.956, 24.269], [5.672, 9.225, 19.371], [9.588, 4.458, 14.668], [0.485, 3.957, 22.882], [1.957, 10.952, 24.278], [6.057, 9.202, 24.693], [0.486, 10.954, 22.895], [8.299, 3.966, 20.593], [5.645, 5.547, 19.332], [6.052, 5.705, 24.69], [10.057, 2.278, 17.209], [8.493, 5.713, 24.632], [8.522, 7.74, 17.225], [5.716, 2.235, 19.447], [1.543, 3.814, 15.797], [7.138, 2.192, 20.93], [1.956, 7.449, 24.272], [0.416, 9.268, 19.26], [1.904, 3.48, 18.643], [4.616, 2.206, 23.171], [9.639, 9.239, 20.939], [6.054, 2.212, 24.694], [2.933, 1.754, 16.75], [7.079, 9.157, 20.904], [4.624, 9.2, 23.168], [0.355, 2.148, 19.208], [5.732, 10.956, 22.884], [6.76, 10.934, 19.136], [1.957, 3.953, 24.27], [5.738, 7.451, 22.87], [2.013, 7.961, 18.668], [2.343, 8.905, 15.834], [8.651, 9.081, 13.594], [5.208, 5.663, 15.843], [10.21, 9.109, 17.267], [4.658, 7.522, 15.506], [5.234, 10.89, 15.519], [1.815, 5.722, 20.348], [4.393, 3.933, 19.088], [6.014, 9.024, 15.593], [10.203, 4.212, 16.518], [0.51, 9.022, 15.373], [3.395, 5.692, 16.816], [2.865, 3.697, 16.873], [6.142, 2.028, 13.475], [5.525, 2.065, 17.38], [4.28, 0.697, 17.102], [6.585, 4.663, 14.86], [1.787, 10.101, 11.671], [4.251, 11.024, 19.096], [9.707, 7.367, 19.077], [8.853, 0.667, 16.676], [8.227, 5.849, 14.811], [9.632, 2.156, 20.934], [4.206, 0.543, 12.182], [0.69, 5.658, 17.587], [7.594, 9.606, 16.704], [7.06, 7.301, 15.71], [6.758, 9.353, 14.0], [8.729, 5.713, 16.848], [4.441, 3.796, 15.662], [3.338, 7.681, 17.122], [5.97, 2.496, 15.353], [6.931, 3.871, 19.121], [9.43, 0.45, 18.893], [0.261, 5.707, 19.291], [1.816, 9.158, 20.845]]}, "run_times": ["melt and quench of 2 cells with the learned potential PET-MAD, 64 runs (180 atoms): 2,502 to 6,397 s each on 4 vCPUs (AMD EPYC, Intel Xeon).", "r²SCAN relaxation, 127 runs (180 atoms): 124 to 801 s each on 16 vCPUs (AMD EPYC, Intel Xeon).", "HSE06 single point, 4 runs (180 atoms): 538 to 1,555 s each on 16 vCPUs (AMD EPYC, Intel Xeon)."]}